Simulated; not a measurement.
{"formula": "ZnO", "space_group": "P6_3mc", "property": "point defect", "of": {"defect": "interstitial Na"}, "method": {"name": "DD-RSH-CAM supercell at one k-point, with the atoms relaxed from where r²SCAN left them after a search in PBEsol, and corrected for its size, with r²SCAN's changes of energy in a larger supercell of 140 atoms", "program": "VASP 6.6.1, with our DFT code for the band gap and the permittivities, and pydefect 0.10.1 for the correction", "known_error": "This sort of defect wasn't checked systematically, but donors' levels deeper than 0.1 eV were 0.4 eV from measured ones on average, and anion vacancies' 0.2 eV; those tests had no larger supercell and no relaxation in the hybrid. This method failed a later check on impurities of many sorts, though it would have passed without the cases in Ge. It missed 6 of 24 measured levels, and we allowed at most a fifth. With each missed one put at a band edge, it was off by 19% of the gap on average, and a guess of mid-gap by 28%. That leaves out 82 more, which it hadn't settled or hadn't been run for. Of the 17 in hosts other than Ge it missed 3, and was off by 14%, against that guess's 25%."}, "notes": ["Charges from +1 to −1 were calculated, in a supercell of 72 atoms whose images lie 9.7 Å apart. There, at one mean-value k-point, away from Γ, VASP relaxed six defect structures with PBEsol, and then, with r²SCAN, the best at each charge that the defect held. A relaxation stops, often at its first step in the second functional, once it is predicted to gain under 4 meV more in the first or 8 meV in the second, and that gain is counted. One that runs out of steps may have up to 50 meV left. The size correction (after Kumagai and Oba) uses a static permittivity of 8.8 to 9.7 by axis.", "Only its likeliest places were calculated, so a lower one may have been missed. Only the nearest neighbours are listed, so longer bonds may be left out.", "The remaining notes are on the crystal's structure and ground state.", "The gap of an oxide of Zn, Cd, In or tetravalent Sn in r²SCAN is often half the real one."], "caution": "Some of these results are doubtful; see the notes after them.", "values": {"host_band_gap_eV": 3.92, "stable_charges": [1, 0], "transition_levels": [{"charges": "+1/0", "above_valence_band_eV": 3.89, "below_conduction_band_eV": 0.03, "kind": "shallow donor"}]}, "structure": {"cell": {"a": 3.235, "c": 5.212}, "sites": [["Zn", "2b", "1/3", "2/3", 0], ["O", "2b", "1/3", "2/3", 0.3795]], "relaxed_in": "r²SCAN", "starting_structure": "a measured one from the Crystallography Open Database"}, "ground_state": {"method": "r²SCAN", "program": "our DFT code", "energy_above_hull_meV_per_atom": 0, "magnetic_order": "none"}, "notes_on_the_results": {"notes": ["VASP then relaxed the perfect cell and two of the defect's structures in DD-RSH-CAM, on the same lattice. The perfect cell's atoms hardly moved. The valence-band top is the perfect cell's highest level, moved by r²SCAN's step from its k-point to the true top, and the gap of 3.9 eV is DD-RSH-CAM's by our DFT code. DD-RSH-CAM's share of exact exchange falls from 100% at short range to 23% at long range, which is the inverse of the crystal's electronic permittivity, and is half way between at 0.3 Å.", "With r²SCAN, VASP also relaxed the states that are stable or nearly so in a larger supercell, of 140 atoms whose images lie 12.4 Å apart, and corrected them likewise. That changed their energies by −0.10 eV at +1. DD-RSH-CAM wasn't run in that cell, and its energies at those charges are given the same changes.", "As the Fermi level rises through the gap, the defect's charge goes from +1 to 0. (+1/0) is shallow: no deeper state of its electron was found, and a hydrogen-like model with a calculated band mass of 0.2 free-electron masses binds it by roughly 0.034 eV. No negative state was found to be stable in the gap.", "Counting from the valence-band top, the study from r²SCAN's energies, in HSE06's gap of 2.5 eV, has (+1/0) shallow, about 0.034 eV from the conduction-band bottom by a hydrogen-like model.", "At a charge of +1, it has 6 O at 2.14 to 2.35 Å and 3 Zn at 2.32 Å.", "In DD-RSH-CAM some of the charge is in a band at a charge of 0, so that state is left out.", "The defect's own relaxation in DD-RSH-CAM gained 0.04 eV at +1.", "These further numbers aren't settled. A state at a charge of 0 isn't counted, since some of the charge is in a band. If it is counted, then by DD-RSH-CAM's own states, at +1 and 0, (+1/0) lies 0.31 eV inside the conduction band. The energy of so spread an electron depends on the cell. At its one k-point, the perfect crystal's lowest empty level lies 0.91 eV above the conduction-band bottom, and the electron gains up to 0.43 eV by exchange with itself.", "A shallow level's depth isn't the hybrid's own, since the model takes its mass and permittivity from the study in r²SCAN. In our tests on nine oxides of Zn, Cd or main-group metals, DD-RSH-CAM's gap was always wider than the measured one, by 0.7 eV on average. So this gap may be too wide, and levels may lie nearer one edge or both than is given.", "The functionals r²SCAN, HSE06 and DD-RSH-CAM agree that this defect can turn positive (a donor level), and that it is stable at a charge of +1 and 0. A level counts here however deep it is, and needn't dope the crystal. The one level that can be compared is (+1/0): r²SCAN, HSE06 and DD-RSH-CAM make it shallow by the same hydrogen-like model, and differ by 1% of the gap. These results aren't independent: each hybrid starts from r²SCAN's structures and spins and tries no other charge, and r²SCAN takes HSE06's band edges.", "Across a series of dopants between the atoms in this crystal, r²SCAN and HSE06 agree on the trend of the levels that both give as values. Among 7 dopants, 15 pairs of those levels have the same charges and lie at least 5% of the gap apart in some functional, and both put 15 of these pairs in the same order. That leaves out any level that one of them doesn't settle, on which they may agree less. On whether a dopant can turn positive, negative, both or neither anywhere in the gap, they agree for 7 of the 7 whose stable charges both give. DD-RSH-CAM has too few of those levels to be compared."]}, "run_times": {"this_property": ["Our DFT code, r²SCAN DFPT permittivity and Born charges with their ground state (4 atoms, 600 k-points, further k-points of its own for the field's response): 21 s on 4 vCPUs (Intel Xeon).", "Our DFT code, RPA@r²SCAN dielectric matrix at one q-point with its ground state (4 atoms, 18 k-points, 424 empty bands, 150 eV screening cutoff): 4 s on 4 vCPUs (Intel Xeon).", "Our DFT code, DD-RSH-CAM single point (4 atoms, 405 k-points): 11 s on 16 vCPUs (Intel Xeon).", "Our DFT code, DD-RSH-CAM's screened stand-in single point with band energies (4 atoms, 405 k-points, bands at 1 k-point): 10 s on 16 vCPUs (Intel Xeon).", "Our DFT code, r²SCAN single point (4 atoms, 245 k-points): 4 s on 4 vCPUs (Intel Xeon Platinum 8488C).", "Our DFT code, HSE06 single point with band energies (4 atoms, 405 k-points, bands at 1 k-point): 16 s on 16 vCPUs (AMD EPYC).", "Our DFT code, r²SCAN single point with band energies (4 atoms, 486 k-points, bands at 4 k-points): 6 s on 4 vCPUs (Intel Xeon Platinum 8488C).", "Our DFT code, r²SCAN DFPT Γ-point phonons, permittivity and Born charges with their ground state (4 atoms, 600 k-points, further k-points of its own for the field's response): 44 s on 4 vCPUs (Intel Xeon).", "pydefect, finite-size charge corrections, 8 runs: 2 to 3 s each on 4 vCPUs, summing to 19 s.", "Its runs, timed or not, include those on the perfect crystal, and the semilocal search for the defect's structures."]}}